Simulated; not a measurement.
{"material": "amorphous SiO₂/largely crystalline HfO₂ with an oxide layer of 75% Ge and 25% Ba", "family": "dipole layers between amorphous silica and largely crystalline hafnia", "design": {"dopant": "Ba", "codopant": "Ge", "share": 75}, "added_cations_1e14_per_cm2": {"Ba": 1.81, "Ge": 5.44}, "method": "Learned potentials made this structure. NEP89 quenched the two films, and PET-MAD relaxed them, and then, with every mass set to 25 u, melted the middle of the stack at 5000 K, held it at 3200 K for 4.5 ps, cooled it to 1400 K in 9 ps and then to 100 K, and relaxed it. r²SCAN at 500 eV (PAW, Γ point, dipole correction) then relaxed it for up to 12 steps, towards 0.12 eV/Å. Atoms tagged 0 stayed where the potentials put them, and those tagged 2 moved as one body. The undoped stacks' and crystalline oxides' values were calculated beforehand in the DFT code, with the same PAW files. A threshold shift is the vacuum step of a blank, which is the same stack with a layer of HfO₂, less this stack's.", "check_against_measurements": "This method missed its check: for six elements, differences between mean shifts were 0.32 V off, where 0.25 was allowed and predicting no change gives 0.44. That supports a large change's direction, and not its size. The other quantities are unchecked. No measured shift was compared for Ba. No measured shift was compared for Ge.", "limits": "There is no silicon channel, gate metal or fixed charge, and the layer was put at the interface by hand. The potentials have no explicit long-range electrostatics. PET-MAD's energies favour large dipoles more than r²SCAN's do, so it probably exaggerates differences between layers. The slab's free faces can set its gap. The melt's height is fixed by an assumed volume for each oxide, which the added thickness mostly repeats.", "note": "This is one small glass. Its step scatters from glass to glass by 0.6 to 1.2 V, depending on the layer, so only the mean of many is a prediction. A state's shares are as the DFT code divides it among the atoms, and another division would give other shares.", "zero_of_the_shifts": "The blank only adds HfO₂ to HfO₂, which should shift nothing, yet its vacuum step lies 0.26 ± 0.05 V from that of the stack with no layer, for an unknown cause. So the zero of these shifts is unsure by about that much, and those from the blank were mostly more negative than the measured ones.", "threshold_shift_of_all_cells_V": {"mean": -0.513, "standard_error": 0.077, "cells": 126, "mean_from_the_stack_with_no_layer": -0.243}, "r2SCAN": {"vacuum_step_hafnia_less_silica_eV": -1.417, "slab_gap_eV": 3.057, "highest_filled_state_shares": {"O": 0.94, "Si": 0.05, "Hf": 0.0, "Ge": 0.0, "Ba": 0.01}, "lowest_empty_state_shares": {"O": 0.53, "Si": 0.01, "Hf": 0.3, "Ge": 0.17, "Ba": 0.0}, "threshold_shift_V": 0.644, "largest_force_left_eV_per_angstrom": 0.113, "dopants": {"Ba": {"effective_coordination_number": 3.91, "oxygen_bond_angstrom": 2.592, "share_of_its_oxygens_on_Si": 0.7, "share_of_its_oxygens_on_Hf": 0.1}, "Ge": {"effective_coordination_number": 3.94, "oxygen_bond_angstrom": 1.747, "share_of_its_oxygens_on_Si": 0.25, "share_of_its_oxygens_on_Hf": 0.55}}, "Si_O_Si_bridges": 43, "oxygens_on_one_Si": 10, "O_O_bonds": 0}, "structure_from_the_learned_potentials": {"cell_angstrom": [10.5, 10.5, 29.0], "elements": "O O O O O O Si O O O O Si O Si O O O O O O Si Si O O O Si O O Si Si O O Si O O O Si Si O O O Si O Si O Si O O O O O Si Si Si O O Si Si O Si O Si O Si O O O Si O O O Si O O O Hf O O O Hf Hf Hf O O O Hf Hf O O O O O O O O O O O Hf O O Hf O Hf O Hf O O Hf Hf O O Hf O O Hf Hf Hf O O O O O Hf Hf Hf O O O O O O Hf O O O Hf Hf O O Hf Hf O O O O Ge O O Ba O Ba Ge O O O O O O O O Ge Ge Ge Ge O", "tags": "1000110101101101010001000110101111010011010010111001100011011011001000101211222212112122121222211111122121122121211221122221211112122112111222121111111111111111111111", "positions_angstrom": [[10.212, 4.762, 12.407], [0.661, 9.747, 8.009], [6.392, 0.08, 5.744], [7.056, 6.276, 7.634], [9.336, 1.317, 11.66], [6.599, 4.269, 9.417], [3.548, 4.322, 8.256], [0.968, 0.826, 13.045], [1.014, 5.761, 5.386], [1.841, 8.142, 9.427], [9.929, 1.359, 15.226], [2.032, 4.522, 5.685], [4.202, 6.769, 11.372], [6.569, 9.427, 9.773], [0.21, 8.219, 5.891], [8.719, 2.165, 9.307], [8.786, 9.761, 6.734], [3.543, 5.277, 9.503], [6.623, 9.384, 8.158], [3.448, 2.837, 8.903], [7.683, 5.137, 8.565], [4.509, 4.91, 15.192], [4.848, 4.446, 7.287], [6.923, 8.059, 5.809], [3.56, 4.6, 5.033], [0.621, 6.993, 9.271], [4.937, 4.042, 11.406], [0.083, 6.417, 7.798], [1.701, 9.797, 9.234], [8.781, 2.547, 7.758], [7.156, 7.955, 10.243], [2.459, 4.674, 11.876], [0.792, 0.633, 14.703], [3.783, 10.137, 16.61], [0.452, 0.403, 5.631], [0.894, 2.822, 11.103], [10.4, 6.648, 6.188], [6.131, 1.59, 6.312], [0.794, 5.616, 10.158], [8.717, 6.924, 11.993], [1.228, 3.154, 5.236], [0.949, 4.478, 11.357], [7.602, 1.926, 6.871], [0.953, 1.858, 6.197], [9.903, 7.942, 9.858], [5.069, 4.354, 5.68], [8.588, 5.802, 9.695], [5.282, 9.814, 10.579], [6.785, 2.188, 11.09], [2.431, 1.623, 6.807], [10.278, 2.245, 7.251], [0.451, 1.297, 11.568], [8.138, 1.388, 10.586], [3.51, 1.493, 7.999], [5.62, 2.829, 5.36], [5.017, 1.381, 7.465], [8.732, 5.406, 12.588], [6.469, 3.807, 10.963], [8.871, 6.285, 5.701], [3.804, 5.294, 11.14], [1.136, 0.192, 10.521], [7.275, 6.494, 6.042], [7.586, 4.501, 11.888], [8.576, 7.242, 10.417], [2.263, 4.556, 7.297], [8.531, 4.134, 7.627], [7.811, 10.392, 10.204], [10.399, 9.663, 6.564], [6.222, 5.468, 5.288], [3.064, 0.186, 8.808], [0.823, 9.656, 15.311], [7.186, 9.444, 6.623], [2.842, 2.144, 17.945], [4.1, 10.284, 23.954], [7.839, 9.198, 17.053], [9.279, 8.221, 19.918], [9.336, 2.637, 21.953], [7.596, 7.843, 23.909], [7.602, 10.286, 23.957], [5.847, 3.884, 23.537], [4.126, 0.394, 18.484], [7.599, 1.226, 22.432], [7.703, 1.485, 20.221], [4.356, 5.807, 16.522], [4.097, 2.591, 23.904], [7.538, 0.214, 18.484], [4.102, 6.471, 22.431], [9.349, 0.107, 22.143], [0.817, 6.77, 16.778], [4.096, 5.034, 23.962], [7.559, 9.327, 20.043], [2.342, 2.63, 21.952], [0.602, 5.03, 23.967], [9.344, 7.884, 21.951], [5.851, 0.108, 22.14], [4.612, 5.673, 13.838], [6.027, 7.163, 18.281], [9.566, 9.94, 18.648], [2.417, 3.162, 19.789], [7.618, 4.056, 20.17], [4.117, 4.157, 20.066], [5.852, 9.136, 23.529], [5.845, 2.634, 21.949], [0.428, 5.593, 18.347], [7.597, 5.035, 23.966], [9.264, 2.963, 19.768], [3.124, 8.092, 15.034], [0.592, 2.588, 23.907], [9.346, 3.885, 23.541], [5.741, 8.353, 19.933], [5.851, 5.355, 22.147], [3.997, 1.611, 20.228], [7.599, 6.474, 22.437], [3.985, 9.47, 20.064], [8.981, 1.864, 17.913], [2.353, 9.133, 23.53], [0.603, 6.468, 22.434], [1.882, 8.378, 16.484], [4.151, 6.864, 20.284], [2.358, 7.88, 21.945], [7.592, 2.592, 23.91], [4.106, 7.841, 23.902], [9.35, 5.358, 22.154], [4.146, 5.705, 18.452], [4.099, 1.222, 22.429], [7.602, 5.587, 18.744], [0.757, 6.743, 20.087], [7.534, 6.806, 20.37], [0.531, 3.979, 19.95], [0.607, 7.839, 23.901], [2.978, 7.504, 18.119], [2.35, 5.352, 22.144], [9.35, 9.137, 23.534], [0.691, 3.435, 16.749], [5.796, 8.258, 15.433], [0.6, 10.28, 23.96], [5.817, 2.994, 19.809], [2.408, 8.189, 19.89], [1.941, 9.889, 18.359], [2.347, 0.104, 22.141], [0.598, 1.22, 22.434], [2.348, 3.884, 23.537], [0.63, 9.224, 20.482], [5.852, 7.883, 21.945], [5.899, 4.525, 18.399], [0.624, 1.515, 20.104], [0.572, 10.496, 19.27], [8.153, 5.738, 14.049], [5.953, 4.05, 15.358], [4.134, 1.113, 11.88], [4.734, 10.144, 13.737], [5.786, 7.676, 12.781], [2.319, 2.782, 16.354], [2.356, 4.769, 18.382], [9.213, 4.424, 18.227], [5.853, 1.632, 18.309], [3.344, 3.737, 15.363], [9.224, 6.923, 18.478], [7.515, 6.204, 16.572], [8.612, 3.626, 15.574], [5.747, 9.704, 18.384], [6.784, 7.881, 16.786], [7.453, 4.873, 15.388], [9.649, 2.586, 16.435], [4.364, 9.324, 15.181], [2.076, 1.458, 15.258]]}, "structure_after_r2SCAN": {"cell_angstrom": [10.5, 10.5, 29.0], "elements": "O O O O O O Si O O O O Si O Si O O O O O O Si Si O O O Si O O Si Si O O Si O O O Si Si O O O Si O Si O Si O O O O O Si Si Si O O Si Si O Si O Si O Si O O O Si O O O Si O O O Hf O O O Hf Hf Hf O O O Hf Hf O O O O O O O O O O O Hf O O Hf O Hf O Hf O O Hf Hf O O Hf O O Hf Hf Hf O O O O O Hf Hf Hf O O O O O O Hf O O O Hf Hf O O Hf Hf O O O O Ge O O Ba O Ba Ge O O O O O O O O Ge Ge Ge Ge O", "tags": "1000110101101101010001000110101111010011010010111001100011011011001000101211222212112122121222211111122121122121211221122221211112122112111222121111111111111111111111", "positions_angstrom": [[10.303, 4.78, 12.333], [0.661, 9.747, 8.009], [6.392, 0.08, 5.744], [7.056, 6.276, 7.634], [9.492, 1.323, 11.68], [6.648, 4.273, 9.471], [3.548, 4.322, 8.256], [1.276, 1.024, 13.054], [1.014, 5.761, 5.386], [1.882, 8.149, 9.411], [10.54, 1.643, 15.37], [2.032, 4.522, 5.685], [4.376, 6.714, 11.484], [6.608, 9.47, 9.776], [0.21, 8.219, 5.891], [8.767, 2.17, 9.313], [8.786, 9.761, 6.734], [3.618, 5.284, 9.505], [6.623, 9.384, 8.158], [3.448, 2.837, 8.903], [7.683, 5.137, 8.565], [5.328, 5.047, 15.394], [4.848, 4.446, 7.287], [6.923, 8.059, 5.809], [3.56, 4.6, 5.033], [0.656, 7.015, 9.242], [5.01, 4.011, 11.433], [0.083, 6.417, 7.798], [1.717, 9.801, 9.23], [8.781, 2.547, 7.758], [7.19, 7.995, 10.236], [2.543, 4.72, 11.872], [1.348, 0.908, 14.73], [4.637, 10.64, 16.68], [0.452, 0.403, 5.631], [1.005, 2.861, 11.029], [10.4, 6.648, 6.188], [6.131, 1.59, 6.312], [0.876, 5.646, 10.119], [8.839, 7.0, 11.925], [1.228, 3.154, 5.236], [1.048, 4.511, 11.307], [7.602, 1.926, 6.871], [0.953, 1.858, 6.197], [9.932, 7.979, 9.781], [5.069, 4.354, 5.68], [8.614, 5.831, 9.662], [5.316, 9.872, 10.566], [6.956, 2.251, 11.196], [2.431, 1.623, 6.807], [10.278, 2.245, 7.251], [0.611, 1.353, 11.573], [8.256, 1.406, 10.632], [3.51, 1.493, 7.999], [5.62, 2.829, 5.36], [5.017, 1.381, 7.465], [8.871, 5.506, 12.558], [6.573, 3.853, 11.037], [8.871, 6.285, 5.701], [3.913, 5.285, 11.135], [1.185, 0.184, 10.542], [7.275, 6.494, 6.042], [7.645, 4.628, 11.956], [8.613, 7.281, 10.359], [2.263, 4.556, 7.297], [8.531, 4.134, 7.627], [7.857, 10.427, 10.233], [10.399, 9.663, 6.564], [6.222, 5.468, 5.288], [3.064, 0.186, 8.808], [1.537, 9.956, 15.369], [7.186, 9.444, 6.623], [3.619, 2.464, 18.035], [4.97, 10.773, 24.061], [8.7, 9.608, 17.17], [10.13, 8.704, 20.028], [10.206, 3.127, 22.059], [8.466, 8.333, 24.015], [8.472, 10.776, 24.064], [6.717, 4.374, 23.643], [4.999, 0.837, 18.586], [8.468, 1.716, 22.538], [8.557, 1.953, 20.336], [5.112, 6.077, 16.618], [4.967, 3.08, 24.01], [8.38, 0.656, 18.582], [4.972, 6.961, 22.537], [10.219, 0.597, 22.25], [1.66, 7.162, 16.895], [4.966, 5.524, 24.069], [8.407, 9.795, 20.146], [3.212, 3.12, 22.058], [1.472, 5.52, 24.073], [10.214, 8.374, 22.058], [6.721, 0.598, 22.246], [5.443, 5.683, 13.982], [6.877, 7.605, 18.352], [10.419, 10.42, 18.764], [3.249, 3.59, 19.873], [8.482, 4.531, 20.29], [4.957, 4.595, 20.151], [6.721, 9.626, 23.636], [6.715, 3.124, 22.055], [1.28, 6.043, 18.505], [8.467, 5.525, 24.073], [10.108, 3.421, 19.877], [3.984, 8.494, 15.163], [1.462, 3.078, 24.014], [10.216, 4.375, 23.648], [6.598, 8.796, 20.017], [6.72, 5.845, 22.253], [4.856, 2.069, 20.327], [8.469, 6.964, 22.543], [4.838, 9.924, 20.153], [9.723, 2.33, 18.014], [3.223, 9.623, 23.636], [1.473, 6.958, 22.541], [2.688, 8.765, 16.575], [5.014, 7.323, 20.387], [3.228, 8.37, 22.051], [8.461, 3.082, 24.016], [4.976, 8.331, 24.009], [10.22, 5.848, 22.261], [4.973, 6.115, 18.554], [4.969, 1.712, 22.536], [8.464, 6.047, 18.86], [1.622, 7.214, 20.211], [8.383, 7.288, 20.472], [1.376, 4.432, 20.093], [1.477, 8.329, 24.008], [3.831, 7.927, 18.212], [3.22, 5.842, 22.251], [10.22, 9.627, 23.641], [1.502, 3.647, 16.88], [6.64, 8.686, 15.502], [1.47, 10.77, 24.066], [6.676, 3.45, 19.918], [3.272, 8.638, 19.987], [2.765, 10.273, 18.428], [3.217, 0.594, 22.247], [1.468, 1.71, 22.54], [3.218, 4.374, 23.643], [1.5, 9.697, 20.601], [6.722, 8.373, 22.051], [6.763, 4.984, 18.538], [1.497, 1.966, 20.191], [1.444, 10.943, 19.366], [8.523, 5.949, 14.051], [6.779, 4.257, 15.742], [4.338, 1.214, 11.952], [5.427, 10.496, 13.768], [5.965, 7.798, 12.854], [3.063, 2.944, 16.4], [3.178, 5.181, 18.503], [10.079, 4.879, 18.352], [6.705, 2.074, 18.431], [4.196, 3.863, 15.531], [10.087, 7.388, 18.604], [8.366, 6.608, 16.656], [9.572, 4.167, 15.652], [6.601, 10.135, 18.464], [7.645, 8.3, 16.842], [8.196, 5.202, 15.563], [10.413, 2.956, 16.515], [5.212, 9.77, 15.284], [2.672, 1.78, 15.146]]}, "run_times": ["melt and quench of 2 cells with the learned potential PET-MAD, 64 runs (166 atoms): 2,185 to 6,612 s each on 4 vCPUs (AMD EPYC, Intel Xeon).", "r²SCAN relaxation, 128 runs (166 atoms): 106 to 1,053 s each on 16 vCPUs (AMD EPYC, Intel Xeon).", "HSE06 single point, 4 runs (166 atoms): 388 to 528 s each on 16 vCPUs (AMD EPYC)."]}